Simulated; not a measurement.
{"formula": "MgNb2O6", "space_group": "Pbcn", "property": "relaxed structure and ground state", "method": {"name": "r²SCAN+rVV10", "program": "dft", "in_general": "The crystal is relaxed with density functional theory in a plane-wave PAW code, using r²SCAN+rVV10, with spin. That is r²SCAN, a meta-GGA functional, with the nonlocal rVV10 term for dispersion forces. DFT starts from a learned potential's guess (PET-MAD or PET-OMat) where that lies near the starting structure, and from the starting structure too where the guess goes far. A few collinear magnetic orders are tried wherever a moment survives, and the relaxation keeps the starting symmetry unless such an order lowers it. All this is at 0 K, for perfectly ordered crystals, without zero-point energy, spin–orbit coupling or a Hubbard U."}, "values": {"volume_Å3_per_atom": 11.24, "density_g_per_cm3": 5.02, "formation_energy_eV_per_atom": -3.039, "cohesive_energy_eV_per_atom": 6.64, "band_gap_eV": 4.11, "least_direct_gap_eV": 4.11, "magnetic_order": "none"}, "structure": {"cell": {"a": 14.183, "b": 5.691, "c": 5.015}, "sites": [["Mg", "4c", 0, 0.1655, 0.25], ["Nb", "8d", 0.1595, 0.3153, 0.7493], ["O", "8d", 0.0794, 0.1139, 0.5894], ["O", "8d", 0.0953, 0.3949, 0.0727], ["O", "8d", 0.2443, 0.3765, 0.4215]], "relaxed_in": "r²SCAN+rVV10", "starting_structure": "a measured one from the Crystallography Open Database", "before_relaxation": {"space_group": "Pbcn", "cell": {"a": 14.188, "b": 5.7, "c": 5.033}, "sites": [["Mg", "4c", 0, 0.1688, 0.25], ["Nb", "8d", 0.1599, 0.3181, 0.7462], ["O", "8d", 0.0796, 0.1163, 0.5923], ["O", "8d", 0.0955, 0.3944, 0.0679], ["O", "8d", 0.244, 0.3778, 0.4167]]}}, "measured": ["Measured at an unlisted temperature: a = 14.188 Å, b = 5.700 Å and c = 5.033 Å (Pagola et al., Journal of Solid State Chemistry, 1997; COD 9012222). The relaxed volume is 0.6% smaller. In the measured cell, the relaxed fractional coordinates put every atom within 0.03 Å of its measured place."], "notes_on_the_results": {"notes": ["Relaxed MgNb₂O₆: space group Pbcn, 36 atoms in the primitive cell, 11.24 Å³ per atom, 5.02 g/cm³", "Neighbours: Mg has 6 O (2 at 2.06, 2 at 2.08 and 2 at 2.11 Å) [MgO₆ octahedron, angles 82 to 102°]. Nb has 6 O at 1.80 to 2.30 Å [NbO₆ octahedron, uneven bonds, angles 75 to 106°]. O1 has 1 Nb at 1.80 Å and 2 Mg at 2.06 and 2.11 Å. O2 has 2 Nb at 1.91 and 2.08 Å and 1 Mg at 2.08 Å. O3 has 3 Nb (1 at 1.95, 1 at 2.07 and 1 at 2.30 Å). The shortest Mg–Mg distance is 3.14 Å, Nb–Nb 3.27 Å and Mg–Nb 3.48 Å.", "Formation energy: −3.039 eV per atom, from hcp Mg (space group P6_3/mmc), bcc Nb (space group Im-3m) and O₂ molecules.", "Magnetism: no moments survive from a start with parallel spins.", "Band gap (r²SCAN+rVV10): 4.11 eV, direct, at Γ."]}, "run_times": {"this_calculation": ["The learned potential PET-MAD, first guess at the structure, which DFT may not use (36 atoms): 94 s on 4 vCPUs (AMD EPYC).", "r²SCAN+rVV10 single point, 2 runs (36 atoms): 13 s (100 k-points) and 15 s (24 k-points, spin-polarised) on 16 vCPUs (Intel Xeon).", "r²SCAN+rVV10 relaxation (36 atoms, 24 k-points, 7 steps): 12 s on 16 vCPUs (Intel Xeon).", "r²SCAN+rVV10 single point with band energies, 2 runs (36 atoms, 24 k-points): 9 s (bands at 4 k-points) and 10 s (bands at 47 k-points) on 16 vCPUs.", "Together these used 22 vCPU-minutes."]}}